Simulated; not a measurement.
{"property": "XPS core-level shifts at a defect", "host": "wurtzite GaN", "formula": "GaN", "space_group": "P6_3mc", "defect": "F on a site of N next to a vacancy of Ga", "symbol": "F_N–v_Ga(-1)", "charge": -1, "series": ["Core-level shifts of F in wurtzite GaN", "Core-level shifts of the host's atoms around a guest on a site of N next to a vacancy of Ga in wurtzite GaN"], "method": "Every value is calculated by DFT, and not measured, in the plane-wave PAW program VASP 6.6.1. The cell has 156 sites, on a lattice from r²SCAN in our DFT code, with one mean-value k-point, a cutoff of 410 eV, a finer grid for the density than usual and the PAW files F, Ga_d_GW and N. The start is the lowest state of this charge in an earlier search of many sites, shapes and spins, in r²SCAN and HSE06. Its relaxation is in the meta-GGA r²SCAN, as a closed shell. That state's bonds, charges and core levels are used to choose at most three atoms, within 5.5 Å of the defect. On that structure, r²SCAN, the screened hybrid HSE06 and the GGA PBEsol give each one's binding energy as the difference of two total energies (ΔSCF), without and with a whole core hole. Its electron leaves the cell, the valence electrons relax, and the atoms and the other core electrons are held. The hole has no spin, and there is no spin–orbit coupling. Such an energy holds a constant of the PAW file, so only its shift is given, from a reference in the same supercell. Our own code aligns each cell with the perfect one by its far atoms' core levels, and takes out the potential of a charged defect's images, as Kumagai and Oba's point charges (Phys. Rev. B 89, 195205) in the crystal's calculated static permittivity. Bader charges are from critic2, with the smooth valence density summed in the whole density's basins, so they can differ from all-electron ones. The warm-ups start from neutral atoms' density, which in a charged cell draws a harmless warning from VASP's mixer (BRMIX).", "definitions": "A positive shift is to a higher binding energy. It's that between two peaks of one sample, with one Fermi level, in the limit of few defects. A defect that moves the Fermi level also moves all the peaks together, which isn't counted. A charged defect's own potential is counted, with no screening by free carriers or by a nearby defect of the other sign. The initial-state part is from the Kohn–Sham core level in the ground state, and the screening part is the rest, which is negative where the electrons screen the hole better than at the reference. The final state is the one that an SCF with a closed shell reached, and there are no satellites, widths or intensities. Few atoms lie beside a dilute defect, so a shift doesn't show that its peak could be seen. A small v is a vacancy.", "lab_check": "This method missed its lab check, whose mark was a mean miss of 25%. On 36 shifts of a host's atom with one or two known bonds changed, r²SCAN's mean miss was 0.63 eV, or 56% of the measured shifts' mean size (59% in HSE06 and 52% in PBEsol). Of the 34 that were measured at 0.3 eV or more, it gave 33 the right sign and 1 almost no shift, but it gave the smaller shift of Si–H in silicon the wrong sign. All are lines of O, C, Si, Ge or As, so no metal's line was checked, and none was measured at a lone defect in a bulk crystal. They are of the same bond at a surface, at an interface or in a film, where its strain, screening and charge differ. Our shift was too large in 13 of the 14 where our defect was charged (mostly O–H), and too small in 15 of the 22 where it was neutral. On 6 shifts between two forms of a guest, mostly in heavily doped or implanted samples, r²SCAN's mean miss was 2.55 eV (89%), with every sign right. Most of that miss is from two shifts in SiO₂ between forms of opposite charge, which it made about 2.5 times too large.", "known_error": "In our tests in r²SCAN, a cell about twice as large moved 35 shifts at 16 charged defects by a mean 0.02 eV (1.5% of their mean size) and at most 0.08, and 12 shifts at 6 neutral ones by a mean 0.04 eV (6%) and at most 0.15, at a deep defect in silicon. A cutoff of 600 eV with harder PAW files for the light elements moved 20 shifts by a mean 0.01 eV (0.7%). Like atoms' core levels in the perfect cells differ by up to 0.04 eV, and mostly by under 0.01, so a shift of under 0.1 eV means little. Searching 61 defects again, with three times the random moves, found a lower state at 7 of their 183 stable charges (4%).", "lines": [{"line": "F 1s", "atom": "F1", "which": "the defect's own F", "neighbours_in_r²SCAN": "3 Ga at 2.06 to 2.09 Å", "Bader_charge_in_r²SCAN_e": -0.8, "against": "the line of F_N(+2) in the same crystal", "shift_eV": {"r²SCAN": -1.18, "HSE06": -1.21, "PBEsol": -1.15}, "agreement_between_methods": "The three methods agree on the sign. They span 0.06 eV, or 5% of their mean size.", "parts_in_r²SCAN_eV": {"initial_state": -1.42, "screening": 0.24}, "alignment_and_images_included_in_r²SCAN_eV": -1.09, "reference_sites_in_r²SCAN": [{"neighbours": "4 Ga at 2.19 to 2.28 Å", "Bader_charge_e": -0.83}]}, {"line": "Ga 2p", "atom": "Ga2", "which": "the Ga whose bonds the defect changes most, or one of several such, which is on or near a site of its own, 2.1 Å from the nearest part of the defect", "neighbours_in_r²SCAN": "3 N at 1.89 to 1.91 Å and 1 F at 2.06 Å", "Bader_charge_in_r²SCAN_e": 1.65, "against": "the line of Ga in the perfect crystal", "shift_eV": {"r²SCAN": 0.6, "HSE06": 0.65, "PBEsol": 0.54}, "agreement_between_methods": "The three methods agree on the sign. They span 0.11 eV, or 18% of their mean size.", "parts_in_r²SCAN_eV": {"initial_state": 0.51, "screening": 0.09}, "alignment_and_images_included_in_r²SCAN_eV": -0.43, "reference_sites_in_r²SCAN": [{"neighbours": "4 N at 1.95 Å", "Bader_charge_e": 1.61}]}, {"line": "N 1s", "atom": "N4", "which": "the N whose bonds the defect changes most, or one of several such, which is on or near a site of its own, 2.1 Å from the nearest part of the defect", "neighbours_in_r²SCAN": "3 Ga at 1.85 to 1.86 Å", "Bader_charge_in_r²SCAN_e": -1.58, "against": "the line of N in the perfect crystal", "shift_eV": {"r²SCAN": -1.86, "HSE06": -1.93, "PBEsol": -1.8}, "agreement_between_methods": "The three methods agree on the sign. They span 0.13 eV, or 7% of their mean size.", "parts_in_r²SCAN_eV": {"initial_state": -1.9, "screening": 0.04}, "alignment_and_images_included_in_r²SCAN_eV": -0.42, "reference_sites_in_r²SCAN": [{"neighbours": "4 Ga at 1.95 Å", "Bader_charge_e": -1.61}]}], "structure_in_r²SCAN": {"shape": "One F lies on a 4-fold site of N, with 3 Ga at 2.06 to 2.09 Å. A 4-fold site of Ga is empty, 2.23 Å from the F.", "largest_force_eV_per_Å": 0.04, "triplet_above_the_closed_shell_at_this_structure_and_k_point_eV": 2.28, "nearest_and_most_shifted_atoms": {"columns": "atom, x, y and z (Å from the defect's middle), Bader charge (e), and initial-state shift (eV; F 1s, Ga 2p and N 1s) from its own site in the perfect crystal, or for one of the defect's own atoms from its reference", "rows": ["F1 0.911 -0.525 -0.366 -0.80 -1.42", "Ga2 2.420 0.624 0.433 +1.65 +0.51", "Ga3 0.669 -2.412 0.432 +1.65 +0.51", "N4 -2.608 -0.466 -0.320 -1.58 -1.90", "N5 -0.897 2.496 -0.317 -1.58 -1.89", "N6 -0.901 0.517 2.459 -1.58 -1.85", "Ga7 0.657 -0.379 -2.440 +1.65 +0.49", "N8 3.872 -0.396 -0.273 -1.61 +0.03", "N9 2.280 -3.155 -0.272 -1.61 +0.02", "N10 0.680 -2.236 -2.860 -1.62 +0.04", "N11 2.277 0.529 -2.861 -1.62 +0.05", "Ga12 -0.912 2.317 2.915 +1.62 -0.84", "Ga13 -2.466 -0.373 2.918 +1.62 -0.85", "Ga14 -2.461 3.238 0.358 +1.61 -0.87", "Ga15 -4.035 0.510 0.358 +1.61 -0.87", "Ga16 -0.917 2.376 -2.164 +1.61 -0.79", "Ga17 -2.519 -2.178 0.365 +1.61 -0.80"]}, "references": {"F_N(+2)": "One F lies on a 4-fold site of N, with 4 Ga at 2.19 to 2.28 Å."}, "primitive_cell_Å": ["3.1839 0.0000 0.0000", "-1.5920 2.7574 0.0000", "0.0000 0.0000 5.1846"], "supercell_matrix": [[3, -1, 1], [-2, -3, 2], [1, -2, -2]], "nearest_image_Å": 12.6}, "run_times": ["r²SCAN relaxation in VASP, with core levels and a triplet's single point, 2 runs (155 to 156 atoms): 1,129 to 2,213 s each on 16 vCPUs (AMD EPYC).", "r²SCAN relaxation of the perfect cell in VASP, with core levels (156 atoms): 701 s on 16 vCPUs (AMD EPYC).", "r²SCAN single point in VASP, and its Bader charges in critic2, 3 runs (155 to 156 atoms): 549 to 791 s each on 16 vCPUs (AMD EPYC).", "r²SCAN single points without a core hole and with each, in VASP, from a semilocal warm-up, 4 runs (155 to 156 atoms): 970 to 1,681 s each on 16 vCPUs (AMD EPYC).", "HSE06 single point without a core hole, in VASP, from a semilocal warm-up, 3 runs (155 to 156 atoms): 3,015 to 3,532 s each on 16 vCPUs (AMD EPYC).", "HSE06 single point with a core hole, in VASP, from a semilocal warm-up, 6 runs (155 to 156 atoms): 1,786 to 3,754 s each on 16 vCPUs (AMD EPYC, Intel Xeon).", "PBEsol single points without a core hole and with each, in VASP, from a semilocal warm-up, 4 runs (155 to 156 atoms): 486 to 1,361 s each on 16 vCPUs (AMD EPYC).", "PBEsol single point without a core hole, in VASP, from a semilocal warm-up (156 atoms): 181 s on 16 vCPUs (Intel Xeon)."]}